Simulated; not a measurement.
{"formula": "Mn3Ru", "space_group": "Cmcm", "property": "magnetic ordering temperature, exchange couplings and magnons", "method": {"name": "r²SCAN linear response, with a classical Monte Carlo", "program": "The DFT code and UppASD 6.0.2"}, "notes": ["The spins are turned slightly, with all the electrons free to relax, and the energy is mapped on E = −Σ J e·e over pairs of unit vectors, so a positive J favours parallel spins.", "The model leaves out anisotropy, which can hold a collinear order against a small gain.", "The Curie–Weiss temperature is much rougher than an ordering temperature, and can have the wrong sign where couplings compete.", "A coupling's neighbours are the number of such pairs that an atom of its first site has, on average.", "An element's sites are numbered as they come in the structure.", "The remaining notes are on the crystal's structure and ground state.", "r²SCAN can give a metal moments that are too large, or that the real one lacks, and can choose the wrong order.", "r²SCAN's large moments on Mn made several metals' volumes over 5% too large in our tests."], "caution": "Some of these results are doubtful; see the notes after them.", "values": {"curie_temperature_K": null, "mean_field_temperature_K": null, "curie_weiss_temperature_K": -1890, "model_keeps_the_order": false, "magnon_bandwidth_meV": null, "mean_spins_with_what_they_induce_μB": {"Mn2": 3.8, "Mn1": 3.72}, "chief_couplings": [{"pair": "Mn2–Mn1", "distance_Å": 2.58, "neighbours": 1, "spins": "opposed", "J_meV": -34.8}, {"pair": "Mn2–Mn1", "distance_Å": 2.64, "neighbours": 2, "spins": "opposed", "J_meV": -40.8}, {"pair": "Mn2–Mn1", "distance_Å": 2.74, "neighbours": 1, "spins": "opposed", "J_meV": -21.2}, {"pair": "Mn2–Mn1", "distance_Å": 4.73, "neighbours": 1, "spins": "opposed", "J_meV": -18.8}, {"pair": "Mn2–Mn1", "distance_Å": 4.73, "neighbours": 2, "spins": "opposed", "J_meV": -13.7}, {"pair": "Mn2–Mn2", "distance_Å": 2.77, "neighbours": 1, "spins": "parallel", "J_meV": -74.6}, {"pair": "Mn2–Mn2", "distance_Å": 2.83, "neighbours": 2, "spins": "parallel", "J_meV": -29.5}, {"pair": "Mn2–Mn2", "distance_Å": 2.91, "neighbours": 1, "spins": "parallel", "J_meV": 7.5}, {"pair": "Mn2–Mn2", "distance_Å": 4.06, "neighbours": 2, "spins": "parallel", "J_meV": -20.6}, {"pair": "Mn2–Mn2", "distance_Å": 4.47, "neighbours": 4, "spins": "parallel", "J_meV": -15.1}]}, "structure": {"cell": {"a": 5.679, "b": 8.98, "c": 4.354}, "sites": [["Mn", "4c", 0, 0.1618, 0.25], ["Mn", "8g", 0.2438, 0.8989, 0.25], ["Ru", "4c", 0, 0.6404, 0.25]], "relaxed_in": "r²SCAN", "starting_structure": "a calculated one, made by putting other elements into a structure from the Materials Project or the Crystallography Open Database and relaxing it with the learned potential PET-OMat"}, "ground_state": {"method": "r²SCAN", "program": "dft", "energy_above_hull_meV_per_atom": 19, "magnetic_order": "ferrimagnetic", "kind_of_order_is_decided_in_this_method": null}, "notes_on_the_results": {"notes": ["In this calculation it is a metal. The moment on Ru (0.34 μB) counts as induced, and not as a spin. Induced moments are by Hirshfeld's partitioning.", "All of one atom's couplings add up to: Mn2 +56.2, Mn1 +516 meV. In such a sum each counts as positive where it favours this order. The model fades them out between 12 and 24 Å, and each sum is of the faded ones, though the chief couplings are given whole. Couplings that aren't listed change these sums markedly. In the model, parallel spins lie 350 meV per spin above this order, with the structure held.", "Cooled in UppASD, the model ends in a spiral or canted state, 21 meV per spin below this order. That gain is 17.0% of the cooled state's energy. In that state the Mn2–Mn2 pairs at 2.77 Å that are parallel in this order have a mean cosine of −0.25, and the Mn2–Mn2 pairs at 2.83 Å that are parallel in this order have a mean cosine of −0.19.", "In a classical Monte Carlo (UppASD) the cooled state orders at 789 K, against 1070 K in mean field. Since that state isn't the collinear order that was calculated, neither of its temperatures is given as a value. Couplings from small turns may not hold so far from the calculated order, so they suggest only that turning some spins would lower it. In a ferrimagnet the Curie–Weiss temperature describes only the susceptibility far above the transition, and says little about the transition itself.", "The response is on a k-mesh of 1,000 points, with a smearing of 0.1 eV.", "A metal's distant couplings converge slowly. In our test on 142 metals of up to 16 atoms, by the force theorem, a k-mesh 1.5 times as fine, with the couplings faded out by 36 Å, changed the mean-field temperature by a median 1%. It changed those stiffnesses and magnon speeds that we would give as values by a median 3%, and one in ten by over 14%, and it reversed the order's stability against small turns in 9 of the metals.", "The remaining notes are on the crystal's structure and ground state.", "Whether the kind of order is decided isn't given, since it didn't pass our checks.", "The crystal's relaxation began in space group P6_3/mmc with 8 atoms in the primitive cell, and didn't keep that symmetry.", "The crystal lies 19 meV per atom above another structure of this formula, one from our own calculations in space group P4/mmm.", "A non-collinear magnetic order, of which none was calculated, is likely to be lower."]}, "run_times": {"this_property": ["r²SCAN single point (8 atoms, 120 k-points, spin-polarised, light settings): 12 s on 4 vCPUs (AMD EPYC).", "r²SCAN single point with exchange couplings (8 atoms, 1,000 k-points, spin-polarised): 20 min on 8 vCPUs (Intel Xeon).", "UppASD, classical Heisenberg Monte Carlo temperature scan with the model's ground state (6 spins and 9,382 couplings per cell, supercells of some thousands of spins): 18 min on 4 vCPUs (Intel Xeon).", "Together these used 3.9 vCPU-hours."]}}